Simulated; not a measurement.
{"formula": "RbTmS2", "space_group": "R-3m", "property": "electric field gradients and quadrupole couplings", "method": {"name": "r²SCAN+rVV10", "program": "our DFT code", "known_error": "In our tests on 74 crystals, 83 quadrupole couplings of various elements lay typically 10% from the measured ones, and within 25% four times in five, though small ones can be far off."}, "notes": ["The gradients are for atoms at rest. Vzz is the tensor's principal value of largest size. A coupling is the size of eQVzz/h, for the isotope's tabulated quadrupole moment Q (Stone, IAEA, INDC(NDS)-0833, 2021).", "Any hyperfine field from the 4f moments of Tm is left out.", "The remaining notes are on the crystal's structure and ground state.", "Tm is calculated as trivalent, with its 4f electrons held in the core, so their moment and levels are left out. Its PAW file is pslibrary's, regenerated with an added f projector that was set by agreement with VASP.", "The gap in r²SCAN+rVV10 is usually too narrow, but the 4f levels that are left out, above all Pr's and Tb's, can really lie inside a wide gap, and make the real one narrower still."], "structure": {"cell": {"a": 3.978, "c": 22.794}, "sites": [["Rb", "3a", 0, 0, 0], ["Tm", "3b", 0, 0, 0.5], ["S", "6c", 0, 0, 0.2304]], "relaxed_in": "r²SCAN+rVV10", "starting_structure": "a measured one from the Crystallography Open Database"}, "values": {"sites": {"Rb": {"Vzz_1e21_V_per_m2": -7.65, "asymmetry": 0.0, "Vzz_axis": "along c", "isotope": "87Rb", "quadrupole_coupling_size_MHz": 24.7, "highest_NQR_line_MHz": 12.3}, "Tm": {"Vzz_1e21_V_per_m2": null}, "S": {"Vzz_1e21_V_per_m2": -0.21, "asymmetry": 0.0, "isotope": "33S", "quadrupole_coupling_size_MHz": 0.35, "highest_NQR_line_MHz": 0.175}}}, "ground_state": {"method": "r²SCAN+rVV10", "program": "our DFT code", "energy_above_hull_meV_per_atom": 0, "magnetic_order_without_4f_moments": "none"}, "notes_on_the_results": {"notes": ["In 10²¹ V/m², Vzz comes out as +4.4 (asymmetry 0.00) at Tm. That isn't given as a value, since the 4f electrons are frozen as a round shell, which leaves out their own gradient."]}, "run_times": {"this_property": ["Our DFT code, r²SCAN+rVV10 single point with electric field gradients (4 atoms, 400 k-points): 6 s on 4 vCPUs (AMD EPYC)."]}}